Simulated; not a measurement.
{"formula": "La3NbO4Se2F2", "space_group": "Pnma", "property": "electric field gradients and quadrupole couplings", "method": {"name": "r²SCAN", "program": "dft", "known_error": "In our tests on 74 crystals, 83 quadrupole couplings of various elements lay typically 10% from the measured ones, and within 25% four times in five, though small ones can be far off."}, "notes": ["The gradients are for atoms at rest. Vzz is the tensor's principal value of largest size. A coupling is the size of eQVzz/h, for the isotope's tabulated quadrupole moment Q (Stone, IAEA, INDC(NDS)-0833, 2021). A site's number counts its element's sites in the structure's order.", "The remaining notes are on the crystal's structure and ground state.", "The gap in r²SCAN is typically 20 to 30% too narrow, by our tests."], "caution": "Some of these results are doubtful; see the notes after them.", "values": {"sites": {"La1": {"Vzz_1e21_V_per_m2": 4.95, "asymmetry": 0.6, "isotope": "139La", "quadrupole_coupling_size_MHz": 24.6, "highest_NQR_line_MHz": 5.08}, "La2": {"Vzz_1e21_V_per_m2": 7.7, "asymmetry": 0.65, "isotope": "139La", "quadrupole_coupling_size_MHz": 38.4, "highest_NQR_line_MHz": 7.85}, "La3": {"Vzz_1e21_V_per_m2": -5.32, "asymmetry": 0.26, "isotope": "139La", "quadrupole_coupling_size_MHz": 26.5, "highest_NQR_line_MHz": 5.64}, "Nb": {"Vzz_1e21_V_per_m2": -13.7, "asymmetry": 0.23, "Vzz_axis": "towards a neighbouring O", "isotope": "93Nb", "quadrupole_coupling_size_MHz": 106, "highest_NQR_line_MHz": 17.6}, "O1": {"Vzz_1e21_V_per_m2": -2.42, "asymmetry": 0.31, "isotope": "17O", "quadrupole_coupling_size_MHz": 1.5, "highest_NQR_line_MHz": 0.442}, "O2": {"Vzz_1e21_V_per_m2": 1.42, "asymmetry": 0.78, "isotope": "17O", "quadrupole_coupling_size_MHz": 0.878, "highest_NQR_line_MHz": 0.241}, "O3": {"Vzz_1e21_V_per_m2": 1.91, "asymmetry": 0.83, "isotope": "17O", "quadrupole_coupling_size_MHz": 1.18, "highest_NQR_line_MHz": 0.322}, "O4": {"Vzz_1e21_V_per_m2": 3.07, "asymmetry": 0.55, "isotope": "17O", "quadrupole_coupling_size_MHz": 1.9, "highest_NQR_line_MHz": 0.541}, "Se1": {"Vzz_1e21_V_per_m2": 3.07, "asymmetry": 0.3}, "Se2": {"Vzz_1e21_V_per_m2": 2.63, "asymmetry": 0.8}, "F1": {"Vzz_1e21_V_per_m2": -2.74, "asymmetry": 0.18}, "F2": {"Vzz_1e21_V_per_m2": 0.87, "asymmetry": 0.35}}}, "structure": {"cell": {"a": 11.357, "b": 4.006, "c": 18.173}, "sites": [["La", "4c", 0.004, 0.25, 0.1067], ["La", "4c", 0.0656, 0.25, 0.6987], ["La", "4c", 0.2938, 0.25, 0.9679], ["Nb", "4c", 0.1938, 0.25, 0.3046], ["O", "4c", 0.0547, 0.25, 0.2458], ["O", "4c", 0.282, 0.25, 0.3999], ["O", "4c", 0.3153, 0.25, 0.2398], ["O", "4c", 0.3277, 0.25, 0.8203], ["Se", "4c", 0.007, 0.25, 0.42], ["Se", "4c", 0.2851, 0.25, 0.5915], ["F", "4c", 0.0618, 0.25, 0.8314], ["F", "4c", 0.0692, 0.25, 0.9732]], "relaxed_in": "r²SCAN", "starting_structure": "a calculated one from the Materials Project"}, "ground_state": {"method": "r²SCAN", "program": "dft", "energy_above_hull_meV_per_atom": 0, "magnetic_order": "none"}, "notes_on_the_results": {"notes": ["By Löwdin's projections, Nb's d orbitals hold 3.10 electrons, and dxy + dx²−y² − (dxz + dyz)/2 − dz² is −0.05, with z along the axis of Vzz. These counts move charge from anions to cations, so they compare only between sites with like neighbours, and to about 0.03 electron. A positive imbalance makes Vzz more positive, but uneven p orbitals, which aren't counted, often outweigh it.", "Where the asymmetry is near 1, Vzz's sign and axis say little."]}, "run_times": {"this_property": ["r²SCAN single point with electric field gradients (48 atoms, 48 k-points): 27 s on 16 vCPUs (AMD EPYC).", "r²SCAN single point (48 atoms, 48 k-points): 81 s on 16 vCPUs (AMD EPYC).", "Together these used 29 vCPU-minutes."]}}